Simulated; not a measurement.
{"film": "amorphous Ga–Zn oxide (Ga:Zn = 1:5)", "defect": "an oxygen vacancy", "method": "Plane-wave PAW DFT in VASP 6.6.1, with the potentials In_d, Ga_d_GW, Zn, O and H, at 450 eV, in a periodic amorphous cell of about 72 metal atoms, made self-consistent at the one k-point (¼, ¼, ¼). Each run begins with a rough one in PBEsol, which in a charged cell gives a BRMIX warning, as it starts from neutral atoms. Every run is a single point at a structure that r²SCAN relaxed in our DFT code, in a cell that a learned potential had quenched. A defect's structure is a minimum from a search about one site. It needn't be the lowest there, nor its charge the stable one. The cell has one defect for about 100 O, and a uniform background cancels any charge. Its O are matched to the perfect film's by the least movement, which also names any vacant site, and a distance from the defect is from the nearest of that site and its H. The O K edge is the absorption of X-rays by one O's 1s electron, in the dipole approximation, as the mean of three polarisations. The cell is made self-consistent, without spin, with a whole 1s electron or half of one taken from that O and from the cell, in the meta-GGA r²SCAN or LAK. With that density held, the empty levels are found at four special k-points. A line's energy is its level, plus the cost in total energy of the whole hole in the same functional, plus one constant for each method, which puts crystalline ZnO's highest peak at 537.6 eV, the median of seven published spectra, which span 1.1 eV. Lines are Gaussians, 1 eV wide at half height, and there are no vibrations or excitations of a second electron. Everything is for 528 to 548 eV. The edge is where the cross-section first reaches 0.25 Mb, the mean energy is weighted by it, and a peak is a maximum that stands out by 3% of the highest. An initial-state shift is the depth of r²SCAN's 1s level with no hole, less the mean in the perfect cell. For that, the levels of the half of the atoms that lie furthest from the defect are aligned with the perfect cell's. The O is the hydroxyl's, or at a vacancy the one within 4 Å whose level the vacancy changes most, up or down. It's compared with the O at the same site of the perfect film. A film's spectrum would be the mean over all its O. In, Ga and Zn count as bonded to O within 2.65, 2.35 and 2.5 Å, and to H within 2.45, 2.2 and 2.25, and H to O within 1.3.", "film's_making": "The film is modelled by 7 cubic, periodic and stoichiometric cells of 150 atoms, with no surface and no hydrogen of their own. A learned potential cooled each from a melt, at 30 K/ps from 1,900 to 700 K, at no pressure. Most compositions were cooled more slowly, but those like this one then tend to crystallise. 1 more of this film's cells was dropped for beginning to crystallise. r²SCAN relaxed the cells to zero pressure, though a cube keeps a shear stress of about 1 GPa, and aged them: it put a vacancy (neutral, and +2) or a proton at each O, or a hydride beside each metal atom, relaxed, undid that and relaxed again, and kept any form that was over 0.04 eV lower with no O–O or metal–metal bond. A wider search can still find lower ones. A sputtered or ALD film isn't made so, and its structure may differ.", "known_errors": "At three sites in r²SCAN with a whole hole, a 3×3×3 mesh in place of the four k-points changed the cross-section by 1% on average, and moved the edge and peaks by at most 0.1 eV, though a faint peak can come or go. No larger cell was tried, and no second code has repeated a spectrum.", "lab_check": "Six measured peaks of crystalline β-Ga₂O₃, In₂O₃ and Mg(OH)₂ were compared with our nearest ones. On the scale that we had fixed beforehand, from the highest peaks of ZnO and MgO, r²SCAN's with a whole hole were 1.0 eV off on average, or 30% of the peaks' spacing, which misses our bar of 15%. That matched different peaks of MgO, so after seeing the spectra we set the scale here on ZnO alone. On it the miss is 0.5 eV (15%) with a whole hole in either functional, which is no fresh test. Half a hole does as well on the oxides, but gives no separate first peak in the hydroxide. The heights weren't checked, and we found no measured spectrum of a film like these or of a defect.", "series": "O K edges: oxygen vacancies in amorphous Ga–Zn oxide (Ga:Zn = 1:5)", "cell": {"name": "cell 5, site 81", "atoms_with_no_defect": "Ga12 Zn60 O78", "side_Å": 12.34, "film's_density_g/cm³": 5.27}, "charge": "0", "metals_about_the_vacant_site_in_the_perfect_film": "GaZn2", "atoms_within_4_Å_of_the_defect_or_described_below,_by_their_numbers_in_this_cell,_xyz_in_Å": "the vacant site: 0.00 0.00 0.00; Ga 3: 0.53 1.22 0.61; Zn 48: -0.59 -0.23 -1.34; Zn 30: 1.06 -1.40 0.28; O 100: -2.33 -1.01 -0.66; O 143: -0.32 2.82 0.08; O 103: 2.04 -0.83 1.87; O 87: 0.31 1.49 2.49; O 148: -0.30 -2.92 0.44; O 144: 2.38 1.72 0.56; O 131: -0.02 -1.80 -2.40; Ga 10: -2.00 -2.31 0.65; O 138: -0.83 1.17 -2.79; Zn 59: -2.96 0.19 1.15; O 133: -2.26 -1.31 2.13; O 140: 2.37 -2.27 -0.84; Zn 29: -0.97 2.85 -1.84; O 145: -2.48 1.83 2.00; Zn 66: 3.54 0.17 1.08; Zn 34: 1.60 0.37 3.42; Zn 45: -0.17 -3.52 -1.57; Zn 35: 1.90 -1.88 -2.80", "O": "atom 100", "is": "the most changed O within 4 Å", "neighbours_(and_how_many_O_each_metal_has)": "Ga at 1.87 Å (4 O), Zn at 1.96 Å (4 O), Zn at 2.02 Å (3 O), Zn at 2.26 Å (4 O)", "from_the_defect_Å": 2.62, "in_the_perfect_film": "Ga at 1.85 Å (4 O), Zn at 1.91 Å (4 O), Zn at 1.98 Å (4 O), Zn at 2.40 Å (4 O)", "moved_from_there_Å": 0.24, "initial-state_shift_in_r²SCAN_eV": 0.21, "of_which_the_change_from_the_perfect_film_eV": 0.21, "absorption_in_the_perfect_film": {"cross-section_in_Mb_at_every_0.5_eV_from_528_eV": {"r²SCAN, whole hole": "0.00 0.00 0.00 0.00 0.00 0.00 0.01 0.05 0.14 0.28 0.50 0.86 1.18 1.19 0.99 0.85 0.79 0.72 0.69 0.72 0.77 0.71 0.66 0.64 0.57 0.50 0.49 0.53 0.55 0.53 0.48 0.42 0.40 0.38 0.36 0.37 0.41 0.42 0.38 0.36 0.38", "r²SCAN, half a hole": "0.00 0.00 0.00 0.00 0.00 0.01 0.04 0.10 0.17 0.27 0.44 0.73 1.05 1.12 1.00 0.94 0.88 0.86 0.89 0.92 0.92 0.88 0.84 0.75 0.66 0.64 0.66 0.69 0.70 0.66 0.58 0.54 0.52 0.46 0.45 0.47 0.49 0.45 0.42 0.44 0.47", "LAK, whole hole": "0.00 0.00 0.00 0.00 0.00 0.00 0.02 0.07 0.17 0.32 0.56 0.91 1.15 1.11 0.92 0.81 0.75 0.68 0.66 0.69 0.73 0.67 0.62 0.61 0.56 0.49 0.48 0.51 0.52 0.50 0.45 0.41 0.39 0.38 0.37 0.38 0.40 0.40 0.37 0.35 0.38"}, "peaks_in_eV_(and_Mb)": {"r²SCAN, whole hole": "534.2 (1.23), 538.0 (0.77), 541.9 (0.55), 546.3 (0.42)", "r²SCAN, half a hole": "534.3 (1.13), 537.7 (0.93), 541.8 (0.70), 545.9 (0.49)", "LAK, whole hole": "534.1 (1.16), 538.0 (0.73), 541.9 (0.52), 546.3 (0.41)"}, "edge_eV": {"r²SCAN, whole hole": 532.41, "r²SCAN, half a hole": 532.42, "LAK, whole hole": 532.29}, "mean_energy_eV": {"r²SCAN, whole hole": 538.83, "r²SCAN, half a hole": 539.17, "LAK, whole hole": 538.79}}, "absorption_with_the_defect": {"cross-section_in_Mb_at_every_0.5_eV_from_528_eV": {"r²SCAN, whole hole": "0.00 0.00 0.00 0.00 0.00 0.00 0.02 0.07 0.16 0.32 0.60 0.97 1.13 1.02 0.97 0.94 0.86 0.77 0.72 0.72 0.74 0.70 0.64 0.61 0.56 0.50 0.46 0.47 0.51 0.51 0.49 0.47 0.47 0.44 0.40 0.37 0.35 0.35 0.33 0.30 0.31", "r²SCAN, half a hole": "0.00 0.00 0.00 0.00 0.00 0.02 0.06 0.12 0.20 0.32 0.52 0.84 1.08 1.08 1.00 0.97 0.93 0.90 0.88 0.91 0.94 0.91 0.84 0.77 0.68 0.62 0.59 0.63 0.64 0.62 0.59 0.60 0.60 0.55 0.49 0.45 0.44 0.40 0.37 0.36 0.36", "LAK, whole hole": "0.00 0.00 0.00 0.00 0.00 0.01 0.03 0.09 0.19 0.36 0.67 1.00 1.03 0.93 0.94 0.91 0.81 0.73 0.69 0.70 0.71 0.65 0.59 0.58 0.55 0.49 0.45 0.46 0.50 0.50 0.47 0.46 0.45 0.44 0.40 0.36 0.34 0.34 0.32 0.30 0.30"}, "peaks_in_eV_(and_Mb)": {"r²SCAN, whole hole": "533.9 (1.13), 542.2 (0.52)", "r²SCAN, half a hole": "534.2 (1.11), 538.0 (0.94), 541.8 (0.65)", "LAK, whole hole": "533.7 (1.06), 542.2 (0.50)"}, "edge_eV": {"r²SCAN, whole hole": 532.32, "r²SCAN, half a hole": 532.22, "LAK, whole hole": 532.22}, "mean_energy_eV": {"r²SCAN, whole hole": 538.69, "r²SCAN, half a hole": 538.99, "LAK, whole hole": 538.65}}, "change_from_the_perfect_film_eV": {"edge": {"r²SCAN, whole hole": -0.09, "r²SCAN, half a hole": -0.2, "LAK, whole hole": -0.07}, "mean energy": {"r²SCAN, whole hole": -0.14, "r²SCAN, half a hole": -0.18, "LAK, whole hole": -0.14}}, "run_times": ["r²SCAN ground state, with core levels and field gradients, in VASP, 2 runs (149 to 150 atoms): 395 to 401 s each on 16 vCPUs (AMD EPYC).", "r²SCAN single point with a core hole, and its absorption at that density, in VASP, 2 runs (149 to 150 atoms): 1,292 to 1,414 s each on 16 vCPUs (AMD EPYC, Intel Xeon).", "r²SCAN single point with half a core hole, and its absorption at that density, in VASP, 2 runs (149 to 150 atoms): 1,299 to 1,413 s each on 16 vCPUs (AMD EPYC, Intel Xeon).", "LAK single point with a core hole, and its absorption at that density, in VASP, 2 runs (149 to 150 atoms): 1,266 to 1,527 s each on 16 vCPUs (AMD EPYC, Intel Xeon).", "LAK ground state, with core levels and field gradients, in VASP, 2 runs (149 to 150 atoms): 446 to 449 s each on 16 vCPUs (Intel Xeon)."]}